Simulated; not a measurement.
{"material": "amorphous Si₅₇Y₃₀Sc₁₃ oxynitride with 23% N", "family": "silicate, aluminate and oxynitride glasses", "design": {"Al": 0, "Mg": 0, "Sr": 0, "La": 0, "Y": 30, "Sc": 13, "Ta": 0, "Ti": 0, "nitrogen": 23}, "nominal_atomic_percent": {"Si": 21.92, "Y": 11.53, "Sc": 5.0, "O": 47.4, "N": 14.16}, "method": "A learned potential (a NEP fitted to r²SCAN) cooled 16 melts of about 399 atoms from 3925 K at 7 K/ps in LAMMPS. Anions were kept from pairing in the melts, and any percentage of N in the name is of the anions. The densities and neighbours are the potential's, at 300 K, over the 16 that stayed amorphous. The mean coordination counts the anions around a cation, which lie within 2.75 Å of Sc, 2.1 Å of Si and 3 Å of Y, or 0.1 Å more for nitrogen. The neighbours are counted in the same way. The rest are means over small cells, which the potential quenched faster. r²SCAN in the DFT code relaxed the atoms without spin, in a cell whose volume the potential had set, and HSE06 was run on the result. A gap lies between a cell's highest filled and lowest empty levels at Γ, so tail and defect states count. The formation energy is from the elements' crystals and O₂ and N₂ molecules, with no correction. The quench is many orders of magnitude faster than any real melt's, and the glass has no hydrogen or pores, so a deposited film may be denser or lighter. This composition may crystallise, unmix or lose nitrogen when it is really melted.", "check_against_measurements": {"summary": "This method's density was compared with 56 measurements on bulk silicate, aluminate and oxynitride glasses, of which 23 were new after the potential's last refit. It was 4% low on average and 11% low at worst, in the only glass with Ta, and a change between two glasses was off by 3.7% (root mean square). Only one glass had Ti, and every one with nitrogen also had Mg, Sr, Sc, Y or La. The number density is the same quantity over the known mean mass, so it has the same errors. No deposited film was compared, and nor was any gap, formation energy or coordination number.", "properties": {"density": {"bar": "met", "least_change_taken_as_resolved": "8%"}, "number density": {"bar": "met", "least_change_taken_as_resolved": "8%"}}}, "density_g_per_cm3": {"mean": 3.599, "standard_error": 0.01}, "atoms_per_nm3": {"mean": 76.803, "standard_error": 0.215}, "mean_coordination": {"mean": 5.011, "standard_error": 0.014}, "formation_energy_ev_per_atom": {"mean": -2.812, "standard_error": 0.005}, "r2scan_gap_ev": {"mean": 3.564, "standard_error": 0.101}, "hse06_gap_ev": {"mean": 4.569, "standard_error": 0.107}, "each_glass_density_g_per_cm3": [3.579, 3.551, 3.558, 3.655, 3.647, 3.629, 3.567, 3.66, 3.544, 3.649, 3.576, 3.605, 3.613, 3.571, 3.606, 3.582], "neighbours": {"Sc": {"O": {"number": 4.639, "distance_angstrom": 2.167}, "N": {"number": 1.066, "distance_angstrom": 2.27}}, "Si": {"O": {"number": 2.602, "distance_angstrom": 1.651}, "N": {"number": 1.403, "distance_angstrom": 1.717}}, "Y": {"O": {"number": 5.401, "distance_angstrom": 2.376}, "N": {"number": 1.22, "distance_angstrom": 2.512}}}, "small_cells": {"asked": 6, "relaxed": 6, "with_hse06": 6, "whose_relaxation_ended_early": 0, "with_crystalline_order": 0}, "run_times": ["a learned potential's quench at 7 K/ps in LAMMPS, 4 melts to a run, 4 runs (398 atoms): 3,213 to 4,668 s each on 4 vCPUs (AMD EPYC, Intel Xeon).", "a learned potential's quench of 6 small cells in LAMMPS (78 atoms): 238 s on 4 vCPUs (Intel Xeon).", "r²SCAN relaxation, 6 runs (78 atoms): 22 to 71 s each on 16 vCPUs (AMD EPYC, Intel Xeon).", "r²SCAN single point, 6 runs (78 atoms): 5 to 10 s each on 16 vCPUs (AMD EPYC, Intel Xeon).", "HSE06 single point, 6 runs (78 atoms): 12 to 39 s each on 16 vCPUs (AMD EPYC, Intel Xeon)."]}